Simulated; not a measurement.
{"formula": "Ba3Zn2Ga3", "space_group": "Cmcm", "property": "electric field gradients and quadrupole couplings", "method": {"name": "r²SCAN", "program": "dft", "known_error": "In our tests on 74 crystals, 83 quadrupole couplings of various elements lay typically 10% from the measured ones, and within 25% four times in five, though small ones can be far off."}, "notes": ["The gradients are for atoms at rest. Vzz is the tensor's principal value of largest size. A coupling is the size of eQVzz/h, for the isotope's tabulated quadrupole moment Q (Stone, IAEA, INDC(NDS)-0833, 2021). A site's number counts its element's sites in the structure's order."], "caution": "Some of these results are doubtful; see the notes after them.", "values": {"sites": {"Ba1": {"Vzz_1e21_V_per_m2": -6.64, "asymmetry": 0.15, "isotope": "137Ba", "quadrupole_coupling_size_MHz": 37.9, "highest_NQR_line_MHz": 19.0}, "Ba2": {"Vzz_1e21_V_per_m2": 7.85, "asymmetry": 0.11, "isotope": "137Ba", "quadrupole_coupling_size_MHz": 44.8, "highest_NQR_line_MHz": 22.5}, "Zn": {"Vzz_1e21_V_per_m2": -3.8, "asymmetry": 0.5, "isotope": "67Zn", "quadrupole_coupling_size_MHz": 11.2, "highest_NQR_line_MHz": 3.22}, "Ga1": {"Vzz_1e21_V_per_m2": 7.06, "asymmetry": 0.01, "Vzz_axis": "along a", "isotope": "69Ga", "quadrupole_coupling_size_MHz": 29.2, "highest_NQR_line_MHz": 14.6}, "Ga2": {"Vzz_1e21_V_per_m2": -6.2, "asymmetry": 0.44, "Vzz_axis": "at 28° to its shortest bond (to Zn)", "isotope": "69Ga", "quadrupole_coupling_size_MHz": 25.6, "highest_NQR_line_MHz": 13.2}}}, "structure": {"cell": {"a": 4.336, "b": 12.592, "c": 16.796}, "sites": [["Ba", "4c", 0, 0.1555, 0.25], ["Ba", "8f", 0, 0.4539, 0.1032], ["Zn", "8f", 0, 0.2511, 0.609], ["Ga", "4c", 0, 0.8592, 0.25], ["Ga", "8f", 0, 0.182, 0.0334]], "relaxed_in": "r²SCAN", "starting_structure": "a calculated one from the Alexandria database"}, "ground_state": {"method": "r²SCAN", "program": "dft", "energy_above_hull_meV_per_atom": 50, "magnetic_order": "none"}, "notes_on_the_results": {"notes": ["By Löwdin's projections, Ga1's p orbital along the axis of Vzz holds 0.67 electrons, and the two across it 0.91 each on average; Ga2's p orbital along the axis of Vzz holds 1.00 electrons, and the two across it 0.77 each on average. These counts move charge from anions to cations, so they compare only between sites with like neighbours, and to about 0.03 electron. In our tests such counts followed large changes of a gradient, but not always those of about 10%.", "At Ba1, Ba2 and Zn, a coarser mesh of k-points may change the gradient by up to a quarter, or by 0.04 × 10²¹ V/m² where it is small."]}, "run_times": {"this_property": ["r²SCAN single point with electric field gradients, 2 runs (16 atoms): 18 s (192 k-points) and 32 s (450 k-points) on 16 vCPUs (AMD EPYC).", "r²SCAN single point (16 atoms, 192 k-points): 25 s on 16 vCPUs (AMD EPYC).", "Together these used 20 vCPU-minutes."]}}